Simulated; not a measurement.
{"formula": "Ba2PrNbO6", "space_group": "P2_1/c", "property": "band gap under pressure", "method": {"name": "r²SCAN, from cells of slightly less and more volume with the shape and atoms relaxed, at 0 K", "program": "our DFT code", "known_error": "In our tests of r²SCAN on nine mostly stiff crystals without moments, the gap's dE/d ln V was on average 1.0 eV from the measured one and its dE/dP 7 meV per GPa, though a soft crystal's error per GPa can be many times that; none of those tests used our PAW files with 4f in the core."}, "notes": ["With 4f held in the core, the band edges are those of the other electrons, and the real crystal may have a 4f level between them.", "The remaining notes are on the crystal's structure and ground state.", "Pr is calculated as trivalent, with its 4f electrons held in the core, so their moment and levels are left out. Its PAW file is pslibrary's, regenerated with an added f projector that was set by agreement with VASP.", "Pr's filled 4f level can really lie above the anions' bands, and narrow the gap greatly.", "The gap in r²SCAN is usually too narrow, unless a real 4f level lies inside it."], "caution": "Some of these results are doubtful; see the notes after them.", "values": {"gap_slope_with_pressure_meV_per_GPa": null, "gap_slope_with_log_volume_eV": null, "least_direct_gap_slope_with_log_volume_eV": -2.93, "hydrostatic_bulk_modulus_GPa": 133}, "structure": {"cell": {"a": 6.144, "b": 6.085, "c": 10.512, "beta": 125.21}, "sites": [["Ba", "4e", 0.2579, 0.0051, 0.7517], ["Pr", "2a", 0, 0, 0], ["Nb", "2d", 0.5, 0, 0.5], ["O", "4e", 0.2033, 0.0033, 0.2726], ["O", "4e", 0.3048, 0.7247, 0.0377], ["O", "4e", 0.3182, 0.2619, 0.0379]], "relaxed_in": "r²SCAN", "starting_structure": "a calculated one from the Materials Project"}, "ground_state": {"method": "r²SCAN", "program": "our DFT code", "energy_above_hull_meV_per_atom": 0, "band_gap_eV": 3.54, "magnetic_order_without_4f_moments": "none"}, "notes_on_the_results": {"notes": ["With 2% less and more volume (steps of 0.02 in ln V), and the shape and atoms relaxed, the pressure changes by +2.77 and −2.54 GPa, which is a bulk modulus of 133 GPa. Each 1% of volume changes a by 0.24%, b by 0.38% and c by 0.34%, and the angles too.", "The r²SCAN gap changes by +21 meV when squeezed and by −32 meV when stretched. Those make no single slope. The squeezed side alone gives a dE/d ln V of −1.06 eV and the stretched side −1.62, and neither counts as a result.", "The least direct gap changes by +58 meV when squeezed and by −59 meV when stretched, so its dE/d ln V is −2.93 eV and its dE/dP is 22.0 meV per GPa.", "Its elastic constants didn't settle whether the structure is mechanically stable, and these results are for it with its symmetry kept."]}, "run_times": {"this_property": ["Our DFT code, r²SCAN relaxation in a fixed cell, 9 runs (20 atoms, 108 k-points): from 18 s (1 step) to 60 s (4 steps) on 16 vCPUs, summing to 5.9 min.", "Our DFT code, r²SCAN single point with band energies, 3 runs (20 atoms, 36 k-points): from 8 s to 34 s (both of those: bands at 80 k-points) on 16 vCPUs, summing to 54 s.", "Together these used 1.8 vCPU-hours."]}}